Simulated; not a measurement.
{"formula": "Y3CuAl4", "space_group": "Pmmn", "property": "Bader charges", "method": {"name": "r²SCAN, with Bader's analysis of the density", "program": "our DFT code", "known_error": "In our tests on over 100 crystals, our DFT code's and VASP's mean charges of an element differed by 0.01 e in the median, and by about 0.3 e at most, in perchlorates, where our DFT code's match a calculation with all the electrons."}, "notes": ["Sites are numbered by element in the order of the structure's list, and are given only where an element's atoms differ by 0.05 e or more.", "A Bader charge is not an oxidation state: in a salt it's usually smaller, and in an alloy it also counts how the atoms share the space.", "Our own script averages the atoms' charges, and gives any maximum of the density on a bond between two like atoms of a non-metal or metalloid to those atoms.", "Electrons between the atoms, as in an electride, count as an atom's unless the density has a maximum there."], "values": {"mean_charges_e": {"Y": 1.5, "Cu": -2.03, "Al": -0.61}, "charges_of_unlike_sites_e": {"Y1": 1.6, "Y2": 1.45, "Al1": -0.69, "Al2": -0.53}, "mean_basin_volumes_Å3": {"Y": 18.0, "Cu": 24.1, "Al": 24.4}}, "structure": {"origin_choice": 2, "cell": {"a": 5.537, "b": 10.786, "c": 5.888}, "sites": [["Y", "2a", 0.25, 0.25, 0.061], ["Y", "4e", 0.25, 0.5081, 0.6776], ["Cu", "2b", 0.25, 0.75, 0.823], ["Al", "4e", 0.25, 0.6095, 0.1628], ["Al", "4f", 0.0068, 0.25, 0.539]], "relaxed_in": "r²SCAN", "starting_structure": "a calculated one from the Alexandria database"}, "ground_state": {"method": "r²SCAN", "program": "our DFT code", "energy_above_hull_meV_per_atom": 97, "magnetic_order": "none"}, "run_times": {"this_property": ["Our DFT code, r²SCAN single point with Bader charges (16 atoms, 280 k-points): 24 s on 16 vCPUs (Intel Xeon)."]}}